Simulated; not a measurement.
{"property": "migration barrier of a dopant or an impurity", "host": "SiGe", "host_structure": "ordered zinc-blende", "guest": "N", "defect": "interstitial N", "charge": 1, "unpaired_electrons": 0, "choice_of_charge": "A rough first look in r²SCAN tried the charges +3, +1, 0 and −1, and set aside +3, for which it had no lowest form that held its carriers. This one was taken as the lowest of the rest over part of the gap. It needn't be the stable one at a given Fermi level.", "definition": "The highest point of the lowest path that was found on which the guest can travel without end in at least one direction, counted from the defect's lowest form (a form is a relaxed local minimum), at a fixed charge and spin. As for diffusion in equilibrium, the path needn't pass through that form, though a guest that starts there has to get out of it first. The guest may take a host atom's site while that atom stays beside it (within 3.3 Å for the lowest form, unless the path has a lower one, and about 4.7 Å on the way, or 0.3 Å more in the larger cell). It leaves out the energy to form the defect, and any trapping at others.", "method": "Plane-wave PAW DFT in our DFT code, on the host's r²SCAN lattice, with the supercell fixed and all atoms free. Forms were relaxed from many starts and joined by climbing-image elastic bands, in r²SCAN at 420 eV, in 64 sites with 2×2×2 k-points. The search then went on from its low forms and hops in 216 sites with one mean-value k-point. In all it took 86 relaxations and 48 bands in r²SCAN. r²SCAN's barrier is from single points on the deciding structures, at 520 eV with 2×2×2 k-points. HSE06's adds to each of those the change from r²SCAN to HSE06 in the 64-site cell, where both relaxed the forms and the bands. HSE06 had no search of its own. The barrier has no spin polarisation. Single points at 420 eV, with the searches' k-points, then tested the lowest form and the highest saddle against r²SCAN's triplet and, if that lay under 2.5 eV above, against a start with opposite spins. Warnings about magnetism can come from those. A charged cell has a uniform background, and no correction, which would nearly cancel in a barrier. There is no zero-point, thermal, spin–orbit or added dispersion term.", "known_errors": "Against measured barriers of interstitials, r²SCAN missed 13 in covalent semiconductors, mostly silicon, by 0.11 eV on average (at worst 0.75 too low); 5 of H, Li and He in TiO₂, SnO₂ and In₂O₃ by 0.42 eV on average (at worst 1.15 too low); and 10 loosely measured ones, most in nitrides, by 0.43 eV on average (at worst 1.15 too low). HSE06 did about as well. None was of a halogen or in HfO₂, ZrO₂ or Al₂O₃, and a measured barrier can include trapping or be along a harder direction. The search can miss a lower form or path. A second one, with other random starts and twice the effort, moved 3 of 97 barriers by over 0.1 eV. VASP, on the same structures, came within 0.02 eV of 18 r²SCAN barriers of closed-shell defects in hosts with a gap, on average, and 0.11 at worst.", "doubts": ["Some of these results are doubtful; see the notes after them."], "migration_barrier_eV": {"r2SCAN": null, "HSE06": null}, "why_null": {"r2SCAN": "In r²SCAN, at the saddle, holes have spread into the host's valence band, so the defect doesn't hold this charge there.", "HSE06": "In r²SCAN, at the saddle, holes have spread into the host's valence band, so the defect doesn't hold this charge there."}, "path": {"about": "Structures and energies here are r²SCAN's as relaxed, before the final single points, and energies count from form A. A letter stands for all of a form's copies by symmetry, and a hop may be taken either way. Up to five of the lowest forms are listed, with those on the path. Other atoms than those named may lie well off their sites.", "forms": {"A": {"r2SCAN_energy_eV": 0.0, "is": "N between the sites. Nearest to the guest are 2 Si at 1.75 Å and 1 Ge at 1.84 Å."}, "B": {"r2SCAN_energy_eV": 0.54, "is": "N between the sites. Nearest to the guest are 1 Si at 1.66 Å and 2 Ge at 1.93 Å."}, "C": {"r2SCAN_energy_eV": 1.07, "is": "N between the sites. Nearest to the guest are 1 Si at 1.65 Å and 1 Ge at 1.79 Å."}, "D": {"r2SCAN_energy_eV": 1.13, "is": "N between the sites. Nearest to the guest are 1 Si at 1.64 Å and 1 Ge at 1.79 Å."}}, "hops": [{"hop": 1, "between": ["B", "A"], "largest_moves": "N by 2.1 Å", "r2SCAN_energies_along_it_eV": [0.54, 0.97, 1.05, 1.1, 1.12, 0.27, 0.0], "is_the_highest": true}], "a_sequence_of_hops_that_repeats": [1, 1], "at_the_highest_saddle": "Nearest to the guest are 1 Si at 1.67 Å and 1 Ge at 1.82 Å."}, "r2SCAN_as_relaxed_by_sites_in_the_supercell_eV": {"64": 1.2, "216": 1.12, "64, for the larger cell's form and saddle": 1.23}, "structures": {"about": "The cells are the host's r²SCAN ones. The atoms are those within 4.5 Å of the guest, in Å from it, as r²SCAN relaxed them. The saddle needn't lie beside the lowest form.", "space_group": "F-43m (216)", "conventional_cell_ang": [[5.545, 0.0, 0.0], [0.0, 5.545, 0.0], [0.0, 0.0, 5.545]], "supercell_ang": [[0.0, 0.0, 16.635], [16.635, 0.0, 0.0], [0.0, 16.635, 0.0]], "lowest_form": ["N 0.00 0.00 0.00", "Si -0.52 1.18 1.19", "Si -0.52 -1.19 -1.18", "Ge 1.84 -0.01 0.00", "Ge -1.74 2.80 -0.03", "Ge -1.74 0.03 -2.81", "Ge -1.74 -0.05 2.82", "Ge -1.74 -2.82 0.05", "Si 2.72 1.52 -1.52", "Si 2.72 -1.53 1.53", "Si -3.12 1.41 -1.42", "Si -3.12 -1.43 1.42", "Ge 1.09 2.58 2.59", "Ge 1.10 -2.59 -2.58", "Ge 1.10 2.77 -2.77", "Ge 1.10 -2.79 2.79", "Si -0.28 4.15 -1.38", "Si -0.28 1.37 -4.15", "Si -0.28 -1.39 4.17", "Si -0.28 -4.17 1.39", "Ge -4.45 -0.01 0.01"], "highest_saddle": ["N 0.00 0.00 0.00", "Si -0.37 0.89 1.37", "Ge 1.63 -0.74 -0.31", "Si -0.08 -1.94 -1.46", "Ge -1.62 2.36 -0.03", "Ge -1.46 -0.52 -2.80", "Ge -1.59 -0.53 2.82", "Si -2.86 0.85 -1.42", "Si 2.82 0.85 -1.56", "Ge -1.46 -3.29 -0.04", "Si 2.76 -1.99 1.35", "Ge 1.23 2.18 2.67", "Si -2.87 -1.92 1.35", "Ge 1.28 2.22 -2.81", "Si -0.11 3.60 -1.41", "Ge -4.25 -0.54 -0.05", "Si -0.09 0.84 -4.22", "Ge 1.28 -3.30 2.71"]}, "notes_on_the_results": {"doubts": ["The lowest form's or the saddle's largest moves, in the smaller cell and then in HSE06, add up to over 0.8 Å, so HSE06's value is less sure.", "At the highest saddle the closed shell isn't the lowest electronic state. With opposite spins free to part, and no net moment, a single point is lower in HSE06, on r²SCAN's structure in the smaller cell, by 0.12 eV. The barrier as calculated is the closed shell's, and so may be too high."]}, "warnings_in_any_run_including_those_set_aside": {"cutoff_below_recommended": "The cutoff of 420 eV is below the recommended 500 eV.", "lost_moment": "An atom or the cell lost its initial magnetic moment.", "neb_end_point": "The last end point has a residual force of 0.26 eV/Å, so the barrier from this end point is underestimated.", "barrier_in_doubt": "The path is highest at an end point, so it has no barrier, to the accuracy of force_tolerance.", "excitonic_instability": "This calculation may have missed a lower-energy state that has a band gap or unpaired electrons."}, "run_times": ["a first look at one charge, with several r²SCAN relaxations side by side, in our DFT code (65 atoms): 637 s on 16 vCPUs (AMD EPYC).", "a stretch of the search, which is many r²SCAN relaxations and elastic bands, in our DFT code, 5 runs (65 to 217 atoms): 1,349 to 6,683 s each on 16 vCPUs (AMD EPYC).", "r²SCAN single point, in our DFT code, 2 runs (65 atoms): 40 to 44 s each on 16 vCPUs (AMD EPYC).", "r²SCAN single point, at the higher cutoff and on the finer mesh, in our DFT code, 3 runs (217 atoms): 314 to 433 s each on 16 vCPUs (AMD EPYC).", "relaxations in r²SCAN and then in HSE06, in our DFT code (65 atoms): 158 s on 16 vCPUs (AMD EPYC).", "elastic bands in r²SCAN and then in HSE06, with their ends' relaxations, in our DFT code, 2 runs (65 atoms): 984 to 1,368 s each on 16 vCPUs (AMD EPYC).", "HSE06 single point, in our DFT code (65 atoms): 175 s on 16 vCPUs (AMD EPYC).", "r²SCAN single points that test a closed shell against spin-polarised states, in our DFT code (217 atoms): 882 s on 16 vCPUs (AMD EPYC).", "r²SCAN and HSE06 single points that test a closed shell against spin-polarised states, in our DFT code, 2 runs (65 atoms): 1,029 to 1,763 s each on 16 vCPUs (AMD EPYC)."]}